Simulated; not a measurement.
{"formula": "CsLiOsH6", "space_group": "Cm", "property": "spin–orbit splittings at the band edges", "method": {"name": "r²SCAN with spin–orbit coupling", "program": "dft", "known_error": "In our tests on 11 semiconductors with no atom heavier than tellurium, r²SCAN's split-off energies were typically 5% under the measured ones (in Carrier and Wei, arXiv:cond-mat/0403409), while its gaps are usually too narrow, and its spin splittings have had only one test against measurement (Sakano et al., arXiv:1205.3005)."}, "notes": ["The bands, and so the gap, were made self-consistent with spin–orbit coupling, with no atom moved.", "Coordinates of k are in the reciprocal axes of the conventional cell.", "The remaining notes are on the crystal's structure and ground state.", "The gap in r²SCAN is typically 20 to 30% too narrow, by our tests."], "caution": "Some of these results are doubtful; see the notes after them.", "values": {"r²SCAN_gap_without_the_coupling_eV": 1.12, "r²SCAN_gap_with_the_coupling_eV": 1.05, "valence_top_at": "near k = (1, 0, −0.42)", "conduction_bottom_at": "near k = (0, 0.5, 0.5)", "valence_spin_splitting_meV": 5, "valence_spin_splitting_coefficient_α_eV_Å": 0.07, "conduction_spin_splitting_meV": 13}, "structure": {"cell": {"a": 9.789, "b": 3.571, "c": 6.609, "beta": 99.97}, "sites": [["Cs", "2a", 0, 0, 0], ["Li", "2a", 0.3293, 0, 0.4765], ["Os", "2a", 0.6358, 0, 0.5364], ["H", "2a", 0.1327, 0, 0.5718], ["H", "2a", 0.495, 0, 0.3489], ["H", "2a", 0.5007, 0, 0.6567], ["H", "2a", 0.6883, 0, 0.7882], ["H", "2a", 0.7009, 0, 0.3145], ["H", "2a", 0.8072, 0, 0.5957]], "relaxed_in": "r²SCAN", "starting_structure": "a calculated one from the Alexandria database"}, "ground_state": {"method": "r²SCAN", "program": "dft", "energy_above_hull_meV_per_atom": 43, "magnetic_order": "none"}, "notes_on_the_results": {"notes": ["r²SCAN's gap with the coupling, 1.05 eV, is well under HSE06's with spin–orbit coupling, 2.16, which can make the spin splittings many times too large.", "Without the coupling, neither edge is a threefold level that lies clear of the other bands, so no split-off energy is given.", "Spins at the valence edge: the band's two branches lie 4.9 meV apart. The edge lies 0.080 Å⁻¹ from the zone-boundary point k = (1, 0, −0.5), where time reversal makes them meet, and 1.4 meV higher than the band there. Near that point they part by 2αk, with a linear coefficient α of 0.07 eV Å along [0 1 0], under 0.05 roughly along [1 0 3], and next to nothing at right angles to both. The spins mix Rashba's pattern with Dresselhaus's. Their component along any one axis makes up at most 58% of their squared length, with each direction of k weighted by its splitting squared. Rashba's pattern makes up 21% of the spins' squared length, with the same weights.", "Spins at the conduction edge: the band's two branches lie 13 meV apart, with their spins roughly along [1 0 −3]. The edge is a valley away from the k-points at which time reversal makes them meet, so it has no linear coefficient. Of such points the band comes nearest to the edge at the zone-boundary point k = (0.5, 0.5, −0.5), 6.8 meV higher, near which its branches part by 2αk, with α of 0.60 eV Å roughly along [0 1 0] and next to nothing across it."]}, "run_times": {"this_property": ["r²SCAN+SOC single point with band energies (9 atoms, 108 k-points, with a search for the band edges over many further k-points): 7 s on 16 vCPUs (AMD EPYC)."]}}